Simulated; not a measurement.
{"formula": "SbClF8", "space_group": "P-1", "property": "band gap", "method": {"name": "HSE06, without phonons or spin–orbit coupling, but for the values that name the coupling", "program": "dft", "known_error": "In our tests on crystals of molecules or rare-gas atoms, HSE06's gap was 2 to 4.6 eV narrower than our G₀W₀'s and 3.8 narrower than one measured band gap, though 0.3 above one edge of absorption."}, "notes": ["The change that spin–orbit coupling makes to the gap is from HSE06 made self-consistent with it."], "values": {"band_gap_eV": 5.43, "gap_type": "direct", "valence_top_at": "Γ", "conduction_bottom_at": "Γ", "least_direct_gap_eV": 5.43, "band_gap_with_spin_orbit_eV": 5.43, "least_direct_gap_with_spin_orbit_eV": 5.43}, "structure": {"cell": {"a": 4.982, "b": 5.501, "c": 10.274, "alpha": 91.58, "beta": 95.82, "gamma": 92.94}, "sites": [["Sb", "1a", 0, 0, 0], ["Sb", "1b", 0, 0, 0.5], ["Cl", "2i", 0.427, 0.3983, 0.2526], ["F", "2i", 0.1122, 0.7263, 0.4114], ["F", "2i", 0.1238, 0.2108, 0.3679], ["F", "2i", 0.1808, 0.841, 0.1394], ["F", "2i", 0.178, 0.3092, 0.0632], ["F", "2i", 0.2801, 0.9433, 0.8957], ["F", "2i", 0.3361, 0.0369, 0.6017], ["F", "2i", 0.3722, 0.4646, 0.8346], ["F", "2i", 0.398, 0.5399, 0.612]], "relaxed_in": "r²SCAN+rVV10", "starting_structure": "a calculated one from the Materials Project"}, "ground_state": {"method": "r²SCAN+rVV10", "program": "dft", "energy_above_hull_meV_per_atom": 0, "band_gap_eV": 3.85, "band_gap_with_spin_orbit_eV": 3.85, "magnetic_order": "none"}, "run_times": {"this_property": ["HSE06 single point with band energies, 2 runs (20 atoms): 12 s (18 k-points, bands at 1 k-point) and 22 s (24 k-points, bands at 6 k-points) on 16 vCPUs (AMD EPYC).", "HSE06+SOC single point with band energies (20 atoms, 18 k-points, bands at 1 k-point): 82 s on 32 vCPUs (AMD EPYC).", "Together these used 53 vCPU-minutes."]}}